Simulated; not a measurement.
{"formula": "LaMg4Ni", "space_group": "Pmma", "property": "optical response and colour of a metal", "method": {"name": "r²SCAN", "program": "dft", "known_error": "In our tests on 21 metals, its reflectance near 633 nm missed the measured one by 4 percentage points in the median, but by 19 to 28 in copper, TiN and AuAl₂, and in an earlier test by 38 in VN."}, "notes": ["The spectrum is that of independent particles, without local fields or spin–orbit coupling. The free electrons' damping isn't calculated, but taken as 0.1 eV. The transitions between bands are smeared by 0.1 eV, and their lifetimes, which would smooth peaks and dips, are left out.", "A reflectance is a flat surface's at normal incidence, and the colour is that of its mirror reflection in daylight. They and ε are means over polarisations. The film is free-standing and has that mean ε, and the sunlight is AM1.5G. The sphere is far smaller than the wavelength, and a value for a range is a mean over photon energy.", "r²SCAN misplaces the f levels of La, so the transitions from or to them are unreliable.", "The lowest plasmon is taken as the first energy at which ε₁ rises through zero with an ε₂ under 2, or under 5 if that zero is sharp. The strongest peak of energy loss can lie far higher. Over 8 eV ε₁ often grazes zero, so the plasmon can be many eV wide, and another zero could have counted. Its energy hasn't been tested against measurement."], "values": {"unscreened_plasma_energy_of_free_electrons_eV": 3.39, "least_unscreened_plasma_energy_over_polarisations_eV": 2.77, "polarisation_of_plasmon_and_onset": "along b", "lowest_plasmon_eV": 11.41, "interband_onset_eV": null, "reflectance_percent": {"450 nm": 61, "550 nm": 61, "633 nm": 65, "650 nm": 66}, "permittivity_at_633_nm": {"ε1": -10, "ε2": 18}, "interband_ε2": {"0.5 eV": 63, "0.75 eV": 47, "1 eV": 36, "1.25 eV": 31, "1.5 eV": 26, "2 eV": 17, "3 eV": 9.0, "5 eV": 3.7}, "plasmonic_quality_−ε1/ε2_at_633_nm": 0.57, "colour_CIELAB": {"L*": 83, "a*": 1, "b*": 1, "C*": 2}, "sunlight_absorbed_by_an_opaque_piece_percent": 35, "daylight_through_a_10_nm_film_percent": 26, "width_of_hyperbolic_range_eV": 0.0, "absorption_of_a_small_sphere_in_water_um2_per_um3": {"400 to 700 nm": 20, "700 to 1350 nm": 4.9}, "mean_interband_ε2_from_800_to_2500_nm": 38}, "structure": {"cell": {"a": 8.43, "b": 4.426, "c": 7.334}, "sites": [["La", "2e", 0.25, 0, 0.4182], ["Mg", "2a", 0, 0, 0], ["Mg", "2f", 0.25, 0.5, 0.0439], ["Mg", "4j", 0.0644, 0.5, 0.7072], ["Ni", "2e", 0.25, 0, 0.785]], "relaxed_in": "r²SCAN", "starting_structure": "a calculated one from the Alexandria database"}, "ground_state": {"method": "r²SCAN", "program": "dft", "energy_above_hull_meV_per_atom": 17, "magnetic_order": "none"}, "notes_on_the_results": {"notes": ["The free electrons' plasma energy is 3.39 eV (3.4 along a, 3.9 along b and 2.8 along c). The plasmon is given for light polarised along b, where the crystal conducts best. With the transitions between bands, the lowest plasmon lies at 11.41 eV, where that polarisation's ε₁ rises through zero and ε₂, with the free electrons' part, is 0.35.", "For light polarised along b, the ε₂ of the transitions between bands is already over 1 at 0.3 eV, the lowest energy that is looked at, so no onset is given. A clear window, in which it stays under 1 just above the plasmon, is looked for only where the plasmon lies under 5 eV.", "At 633 nm, depending on the polarisation, it reflects 67% along a, 66% along b and 63% along c, a contrast of 4 points.", "The absorption of a small sphere of it in water has no strong, clear peak between 0.5 and 5 eV, but rises to 134 μm² per μm³ by 5 eV. The sphere's plasmon needs ε₁ near −3.5 and a small ε₂.", "From 0.58 eV to 0.78 eV, ε₁ is negative for one polarisation and positive for another, and that is the widest of several such stretches. But to count as hyperbolic it has to be larger in size than ε₂ in both, and no such range is 0.05 eV wide. Within that stretch it comes nearest at 0.68 eV, where ε is −28 + 44i along a, −42 + 53i along b and 6.1 + 64i along c."]}, "run_times": {"this_property": ["r²SCAN single point with independent-particle optics (12 atoms, 224 k-points, 111 empty bands, k·p interpolation between the k-points): 61 min on 4 vCPUs (AMD EPYC)."]}}